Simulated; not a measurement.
{"formula": "BaAgS2", "space_group": "P4/mmm", "property": "electric field gradients and quadrupole couplings", "method": {"name": "r²SCAN+rVV10", "program": "dft", "known_error": "In our tests on 74 crystals, 83 quadrupole couplings of various elements lay typically 10% from the measured ones, and within 25% four times in five, though small ones can be far off."}, "notes": ["The gradients are for atoms at rest. Vzz is the tensor's principal value of largest size. A coupling is the size of eQVzz/h, for the isotope's tabulated quadrupole moment Q (Stone, IAEA, INDC(NDS)-0833, 2021)."], "caution": "Some of these results are doubtful; see the notes after them.", "structure": {"cell": {"a": 4.963, "c": 4.171}, "sites": [["Ag", "1a", 0, 0, 0], ["Ba", "1d", 0.5, 0.5, 0.5], ["S", "2f", 0, 0.5, 0]], "relaxed_in": "r²SCAN+rVV10", "starting_structure": "a calculated one from the Alexandria database"}, "values": {"sites": {"Ag": {"Vzz_1e21_V_per_m2": 7.43, "asymmetry": 0.0}, "Ba": {"Vzz_1e21_V_per_m2": -4.25, "asymmetry": 0.0, "isotope": "137Ba", "quadrupole_coupling_size_MHz": 24.3, "highest_NQR_line_MHz": 12.1}, "S": {"Vzz_1e21_V_per_m2": 18.2, "asymmetry": 0.11, "Vzz_axis": "at right angles to c (towards a neighbouring Ag)", "isotope": "33S", "quadrupole_coupling_size_MHz": 30.5, "highest_NQR_line_MHz": 15.3}}}, "ground_state": {"method": "r²SCAN+rVV10", "program": "dft", "energy_above_hull_meV_per_atom": 58, "magnetic_order": "none"}, "notes_on_the_results": {"notes": ["Among the atoms of S, Vzz lies along 2 different directions.", "By Löwdin's projections, S's p orbital along the axis of Vzz holds 1.37 electrons, and the two across it 1.70 each on average. These counts move charge from anions to cations, so they compare only between sites with like neighbours, and to about 0.03 electron. In our tests such counts followed large changes of a gradient, but not always those of about 10%.", "At Ag and Ba, a coarser mesh of k-points may change the gradient by up to a quarter, or by 0.04 × 10²¹ V/m² where it is small."]}, "run_times": {"this_property": ["r²SCAN+rVV10 single point with electric field gradients, 2 runs (4 atoms): 11 s (3,744 k-points) and 14 s (9,728 k-points) on 16 vCPUs (Intel Xeon).", "r²SCAN+rVV10 single point (4 atoms, 2,048 k-points): 24 s on 4 vCPUs (Intel Xeon).", "Together these used 8.3 vCPU-minutes."]}}